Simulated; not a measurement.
{"formula": "TiNi3", "space_group": "P6_3/mmc", "property": "the elastic constants, and the bulk, shear and Young's moduli", "method": {"name": "small strains, starting from the crystal as relaxed in revPBE+D3", "program": "our DFT code", "run_in": "revPBE+D3", "as_run": ["Our DFT code strained the relaxed crystal, in revPBE+D3."], "in_general": "The cell is strained slightly along each independent direction, its atoms are relaxed, and the elastic constants are read from the stresses, in the ground state's own method and magnetic order. The moduli are Hill's means for a dense polycrystal at 0 K. They say how a perfect crystal gives at first, and nothing of when it yields or breaks. Our DFT code, VASP or ABINIT gives the forces and stresses, and our own scripts fit the constants to them. Outside our DFT code they also relax the atoms, and they correct VASP's stress for its cutoff."}, "notes": ["Our DFT code strained the relaxed crystal, in revPBE+D3."], "values": {"bulk_modulus_in_GPa": 219, "shear_modulus_in_GPa": 118, "Young's_modulus_in_GPa": 300}, "structure": {"cell": {"a": 5.013, "c": 8.181}, "sites": [["Ti", "2a", 0, 0, 0], ["Ti", "2c", "1/3", "2/3", 0.25], ["Ni", "6g", 0.5, 0, 0], ["Ni", "6h", 0.8286, 0.6572, 0.25]], "relaxed_in": "revPBE+D3", "starting_structure": "a measured one from the Crystallography Open Database"}, "notes_on_the_results": {"notes": ["Elastic constants in GPa (atoms relaxed under strains of about 2%, x along a and y in the plane of a and b): C₁₁ = 391, C₁₂ = 148, C₁₃ = 118, C₃₃ = 424, C₄₄ = 101.", "A polycrystal, by Hill's mean: bulk modulus 219 GPa, shear modulus 118 GPa, Young's modulus 300 GPa, Poisson's ratio 0.27."]}, "run_times": {"this_calculation": ["Our DFT code, revPBE+D3 relaxation in a fixed cell for the elastic constants, 4 runs (16 atoms, 1,764 k-points): from 23 s (3 steps) to 6.5 min (5 steps) on 16 vCPUs, summing to 12 min."]}}